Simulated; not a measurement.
{"formula": "MoAl5", "space_group": "R-3c", "property": "electric field gradients and quadrupole couplings", "method": {"name": "r²SCAN", "program": "dft", "known_error": "In our tests on 74 crystals, 83 quadrupole couplings of various elements lay typically 10% from the measured ones, and within 25% four times in five, though small ones can be far off."}, "notes": ["The gradients are for atoms at rest. Vzz is the tensor's principal value of largest size. A coupling is the size of eQVzz/h, for the isotope's tabulated quadrupole moment Q (Stone, IAEA, INDC(NDS)-0833, 2021). A site's number counts its element's sites in the structure's order.", "The remaining notes are on the crystal's structure and ground state.", "A real form can lie above another if it is made at high pressure or temperature. DFT can also misrank two forms, as r²SCAN puts rutile above anatase, and hcp Co above bcc."], "caution": "Some of these results are doubtful; see the notes after them.", "values": {"sites": {"Mo": {"Vzz_1e21_V_per_m2": 5.1, "asymmetry": 0.0, "isotope": "95Mo", "quadrupole_coupling_size_MHz": 2.71, "highest_NQR_line_MHz": 0.814}, "Al1": {"Vzz_1e21_V_per_m2": 1.42, "asymmetry": 0.0, "Vzz_axis": "along c", "isotope": "27Al", "quadrupole_coupling_size_MHz": 5.04, "highest_NQR_line_MHz": 1.51}, "Al2": {"Vzz_1e21_V_per_m2": -3.3, "asymmetry": 0.37, "Vzz_axis": "at 16° to its shortest bond (to Mo)", "isotope": "27Al", "quadrupole_coupling_size_MHz": 11.7, "highest_NQR_line_MHz": 3.42}}}, "structure": {"cell": {"a": 4.904, "c": 26.195}, "sites": [["Mo", "6b", 0, 0, 0], ["Al", "12c", 0, 0, 0.169], ["Al", "18e", 0.344, 0, 0.25]], "relaxed_in": "r²SCAN", "starting_structure": "a measured one from the Crystallography Open Database"}, "ground_state": {"method": "r²SCAN", "program": "dft", "energy_above_hull_meV_per_atom": 8, "magnetic_order": "none"}, "notes_on_the_results": {"notes": ["By Löwdin's projections, Al1's p orbital along the axis of Vzz holds 0.65 electrons, and the two across it 0.75 each on average; Al2's p orbital along the axis of Vzz holds 0.80 electrons, and the two across it 0.64 each on average. These counts move charge from anions to cations, so they compare only between sites with like neighbours, and to about 0.03 electron. So small an imbalance says little about the gradient.", "At Mo, a coarser mesh of k-points may change the gradient by up to a quarter, or by 0.04 × 10²¹ V/m² where it is small.", "The remaining notes are on the crystal's structure and ground state.", "The crystal lies 8 meV per atom above another structure of this formula, a measured one (COD 1522874) in space group P6_322."]}, "run_times": {"this_property": ["r²SCAN single point with electric field gradients (12 atoms, 1,323 k-points): 4 s on 16 vCPUs (AMD EPYC).", "r²SCAN single point with electric field gradients (12 atoms, 500 k-points): 4 s on 4 vCPUs (AMD EPYC).", "r²SCAN single point (12 atoms, 500 k-points): 11 s on 4 vCPUs (AMD EPYC).", "Together these used 2.1 vCPU-minutes."]}}